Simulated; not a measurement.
{"formula": "UCuPO", "space_group": "P4/nmm", "property": "altermagnetism and spin splitting", "method": {"name": "r²SCAN", "program": "dft", "known_error": "Its classing of a given order agreed with a second analysis for all 137 antiferromagnets in our tests, so it is as sure as the calculated order and structure."}, "notes": ["The values leave out spin–orbit coupling.", "The remaining notes are on the crystal's structure and ground state.", "A partly filled 5f shell has several states in r²SCAN, and a calculation can end in one that is up to 0.1 eV per atom above the lowest, with another gap and another ranking of the magnetic orders.", "The moments on uranium are the spins alone, without the orbital moment, which opposes the spin and is usually as large or larger. The real moments on uranium, and their order, may be quite different, or they may vanish.", "r²SCAN puts the filled 5f levels of uranium too high and the empty ones too low, so the real gap may be much wider than r²SCAN's.", "With spin–orbit coupling a gap in r²SCAN is usually too narrow, so it needn't be nearer the real one than the gap without.", "r²SCAN can choose the wrong magnetic order, or give one to a crystal that really has none."], "structure": {"origin_choice": 2, "cell": {"a": 3.787, "c": 8.282}, "sites": [["U", "2c", 0.25, 0.25, 0.3355], ["Cu", "2a", 0.75, 0.25, 0], ["P", "2c", 0.25, 0.25, 0.8282], ["O", "2b", 0.75, 0.25, 0.5]], "relaxed_in": "r²SCAN", "starting_structure": "a measured one from the Crystallography Open Database"}, "values": {"is_altermagnet": false, "largest_spin_moment_within_a_sphere_μB": 1.77}, "measured": ["Measured: ordered moment 2.42 μB (for U, 2 K, neutron powder diffraction)."], "ground_state": {"method": "r²SCAN", "program": "dft", "energy_above_hull_meV_per_atom": 0, "magnetic_order": "antiferromagnetic"}, "notes_on_the_results": {"notes": ["In the calculated order, spins are parallel out to 3.79 Å, and opposed in all of the U–U pairs at 3.82 Å and in none at 5.36 Å. The real crystal's pattern can be another.", "It isn't an altermagnet, since an inversion takes one spin's atoms to the other's, which makes the two spins' bands the same at every k-point. None of the orders that were searched is one."]}}